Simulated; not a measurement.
{"formula": "Sc3As2Te", "space_group": "P6_3/mmc", "property": "electron–phonon coupling and superconductivity", "method": {"name": "Harmonic phonons and their coupling to the electrons by linear response in PBEsol, with spin–orbit coupling, and then the isotropic Eliashberg equations, with an assumed μ* of 0.13, the conventional value (arXiv:cond-mat/9604124), which we take at the phonons' root mean square energy", "program": "dft", "known_error": "In our tests on 11 heavy superconductors it gave 0.4 to 3.4 times the measured transition temperatures, and typically 0.8 times."}, "notes": ["The mesh of phonons stands for a supercell 12 Å wide. The electrons' smearing of 0.4 eV, with which the phonons were calculated, can hide a weak charge-density wave. For the sums over the Fermi surface, the phonons and their coupling were interpolated onto a much denser mesh.", "A transition temperature of zero means that none was found down to 0.1 K.", "It's in PBEsol since we don't run r²SCAN's linear response with spin–orbit coupling."], "caution": "Some of these results are doubtful; see the notes after them.", "structure": {"cell": {"a": 3.955, "c": 19.525}, "sites": [["Sc", "2a", 0, 0, 0], ["Sc", "4f", "1/3", "2/3", 0.1514], ["As", "4f", "1/3", "2/3", 0.5795], ["Te", "2b", 0, 0, 0.25]], "relaxed_in": "r²SCAN", "starting_structure": "a guess, made by putting other elements into another crystal's structure, and relaxing or resizing it with learned potentials"}, "values": {"electron_phonon_coupling_lambda": 0.13, "lambda_by_the_element_that_moves": {"Sc": 0.07, "As": 0.04, "Te": 0.02}, "three_lowest_branches_share_of_lambda_percent": 6, "most_strongly_coupled_share_of_the_zone_that_gives_half_of_lambda_percent": 41, "superconducting_temperature_K": 0.0, "superconducting_temperature_at_other_mu_star_K": {"0.10": 0, "0.16": 0}, "superconducting_temperature_anisotropic_K": 0.0, "sommerfeld_coefficient_with_phonon_enhancement_mJ_per_K2_per_mol_of_formula_units": 4.6, "states_of_both_spins_at_fermi_level_per_eV_per_atom": 0.29, "plasma_energy_eV": 3.0, "root_mean_square_fermi_speed_1e6_m_per_s": 0.5, "coupling_weighted_logarithmic_mean_phonon_energy_meV": 22, "coupling_weighted_root_mean_square_phonon_energy_meV": 25, "lambda_times_mean_square_phonon_energy_meV2": 83, "phonon_energy_below_which_half_of_lambda_lies_meV": 26, "highest_phonon_energy_meV": 34}, "ground_state": {"method": "r²SCAN", "program": "dft", "energy_above_hull_meV_per_atom": 0, "magnetic_order": "none"}, "notes_on_the_results": {"notes": ["The values aren't for the structure given, but for the one to which it relaxes again in PBEsol without spin–orbit coupling, where its volume is 3.7% smaller.", "With an eighth of the points on the mesh for the Fermi surface, λ comes out 2% lower. The full mesh's density of states is within 3% of the converged one. The phonons' own mesh wasn't refined. The phonons were calculated directly at none of the wavevectors that would double the primitive cell, so an instability there could be missed."]}, "run_times": {"this_property": ["PBEsol single point, 2 runs (12 atoms): 7 s (72 k-points) and 14 s (507 k-points) on 4 vCPUs (AMD EPYC).", "PBEsol relaxation (12 atoms, 200 k-points, 5 steps): 24 s on 4 vCPUs (AMD EPYC).", "PBEsol+SOC DFPT electron–phonon coupling with its ground state, Boltzmann resistivity and Eliashberg equations (12 atoms, 243 k-points, 9-point q-mesh, 4,608-point fine k- and q-mesh): 1.7 h on 60 vCPUs (Intel Xeon).", "Together these used 102 vCPU-hours."]}}